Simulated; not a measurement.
{"subject": "Diffusion of one Al adatom on W(100)", "series": ["Adatoms on W(100), in which the adatom changes", "Al adatoms on metals' bcc (100) faces, in which the substrate's metal changes"], "substrate": "The cell has W₉₆ and one adatom, in 12.65 × 12.65 Å at 90°, and is 23.4 Å high. It was cut from the bcc crystal (a = 3.162 Å in r²SCAN+rVV10), and its lowest 32 atoms are held. The clean slab was relaxed in each semilocal method, also from one random shake, after which it distorted by up to 0.27 Å in r²SCAN+rVV10 (which lowers the cell by 1.60 eV). Each method keeps its own lowest structure, and the others' began from r²SCAN+rVV10's. No other reconstruction was tried, whatever the real face does.", "method": {"r²SCAN+rVV10": "Plane-wave PAW in the DFT code, with a cutoff of 450 eV (the middle of a smooth one), 3 × 3 k-points centred on Γ, Gaussian smearing of 0.15 eV extrapolated to zero, and a dipole correction. Sites and saddles were run without spin, unless a test of each found a lower magnetic state. Each site and saddle is converged to 0.03 eV/Å on DFT's own forces, and each saddle's DFT curvature along its path is negative or nearly zero, unless a doubt says otherwise. Forces had an SCF tolerance of 1e-6 eV an atom, which is looser than the default. Each energy had the default, and the program's search for lower electronic states. In a magnetic slab that search keeps the order of the slab's moments.", "PBEsol": "Converged in the same way at its own lattice constant (-0.2%), with a cutoff of 420 eV. Its points began at r²SCAN+rVV10's, and it had no search of its own for other sites or paths.", "RPBE": "Converged in the same way at its own lattice constant (+1.1%), with a cutoff of 420 eV. Its points began at r²SCAN+rVV10's, and it had no search of its own for other sites or paths.", "search": "The learned potential PET-MAD-S v1.6.0, corrected to this case's 36 r²SCAN+rVV10 points, proposed the structures. From 9 unlike places it found 1 site and traced 2 paths between sites, and 3 exchanges with one surface atom, of which DFT followed the lowest if it came within about 0.6 eV of the hops. Every energy here is DFT's, but which sites a saddle joins, and the stability of each point in other directions, rest on that corrected potential.", "left_out": "The energies have no zero-point or thermal part, and no spin–orbit coupling. The cell is neutral, and the surface has no defects but those named."}, "known_errors": ["Against 87 measured barriers on flat faces, mostly of metals, r²SCAN+rVV10's median error is 26% (0.08 eV), more often too high than too low, which misses our mark of 20%. Between cases that share an adatom or a substrate and differ by over 0.1 eV, it has the right order in 169 of 186 pairs, with a mean error of 47% of the mean difference. The measurements have errors too, and those of different laboratories sometimes differ severalfold. On the 67 that all three have, the median errors are 25% in r²SCAN+rVV10, 26% in PBEsol and 19% in RPBE.", "Against 26 measured adsorption energies of metal atoms, nearly all on metals, r²SCAN+rVV10's median error is 26% (0.53 eV; always guessing the measured median gives 15%), and it binds too strongly in 21. That misses our mark of 10%.", "A harder search from other starts, begun on another potential, was made for 24 random cases of this sort. It changed none of 31 barriers by over 0.03 eV, and 2 more had a value in only one of the searches. Rearranged structures are only met by chance, and it met one over 0.1 eV below the usual search's lowest in 1 of those cases. In one its lowest site was 1.6 eV (20%) higher.", "In 15 random cases on flat metals, two more layers with a finer k-mesh and more vacuum changed barriers by a mean of 0.01 eV (2% of their mean size) and at most 0.03 eV, and adsorption energies by a mean of 0.04 eV (1% or less of their mean size) and at most 0.14 eV. In 1 case the larger cell gave no barrier. In one more the two cells' lowest sites were unlike structures, 2.8 eV apart.", "In 11 random cases on flat metals, a wider cell changed barriers by a mean of 0.01 eV (3% of their mean size) and at most 0.07 eV, and adsorption energies by a mean of 0.04 eV (1% of their mean size) and at most 0.11 eV. In one more the two cells' lowest sites were unlike structures, 1.1 eV apart."], "meanings": "An adsorption energy is from the clean slab and the free atom, and is negative where the atom binds. A barrier for hopping is the highest saddle on the lowest route that was found from the adatom's lowest site to a copy of it, less that site's energy. A structure counts as rearranged, and not as a site, if an atom of the slab has left its place, or if the adatom lies over 2 Å below where it would touch the slab from above (by covalent radii). In an exchange the adatom takes a surface atom's place, and that atom becomes the adatom. Its barrier also counts from the lowest site.", "doubts": ["Some of these results are doubtful; see the notes after them."], "energies_eV": {"barrier for hopping, in the easiest direction": {"r²SCAN+rVV10": 1.421, "PBEsol": 1.398, "RPBE": 1.272}, "barrier for hopping, in any other direction": {"r²SCAN+rVV10": 1.751, "PBEsol": 1.702, "RPBE": 1.565}, "barrier for exchange with a surface atom": {"r²SCAN+rVV10": 2.075, "PBEsol": 1.874, "RPBE": 1.743}, "adsorption energy": {"r²SCAN+rVV10": -5.253, "PBEsol": -5.184, "RPBE": -4.419}}, "agreement_between_methods": ["The barrier for hopping spans 0.149 eV among these 3 methods, or 11% of their mean size.", "The adsorption energy spans 0.834 eV among these 3 methods, or 17% of their mean size.", "Of the easiest hop and exchange, the easiest hop is lower in r²SCAN+rVV10, PBEsol and RPBE.", "They agree on the sign of each energy that more than one of them gives."], "rates_per_second": {"about": "At 25, 100, 250 and 400 °C, for crossing one copy of that saddle from the site that its barrier counts from, by transition-state theory with no tunnelling or recrossing. Every method takes r²SCAN+rVV10's prefactors, which treat the adatom alone, on a held slab, as a quantum harmonic oscillator. The prefactors haven't been checked against measurements, and an error of 0.1 eV in a barrier changes a rate 49-fold at 25 °C and 5.6-fold at 400 °C.", "hopping, in the easiest direction": {"prefactor": "9.7e12, 9.4e12, 9.2e12, 9.1e12 (from vibrations of 7.7, 7.7 and 8.5 THz at the site, and 7.4 and 7.7 THz across the saddle)", "r²SCAN+rVV10": "9.2e-12, 6.0e-7, 1.9e-1, 2.1e2", "PBEsol": "2.3e-11, 1.2e-6, 3.1e-1, 3.1e2", "RPBE": "3.1e-9, 6.2e-5, 5.1e0, 2.7e3", "fastest_over_slowest": "3.3e2, 1.0e2, 27, 13"}, "hopping, in any other direction": {"prefactor": "9.0e12, 8.8e12, 8.6e12, 8.5e12 (from vibrations of 7.7, 7.7 and 8.5 THz at the site, and 7.0 and 8.6 THz across the saddle)", "r²SCAN+rVV10": "2.3e-17, 2.0e-11, 1.2e-4, 6.6e-1", "PBEsol": "1.5e-16, 9.1e-11, 3.5e-4, 1.5e0", "RPBE": "3.2e-14, 6.4e-9, 7.2e-3, 1.6e1", "fastest_over_slowest": "1.4e3, 3.3e2, 62, 25"}, "exchange with a surface atom": {"prefactor": "9.7e12, 9.4e12, 9.2e12, 9.1e12 (assumed to be that for hopping in the easiest direction, so these rates may be tenfold off or more)", "r²SCAN+rVV10": "8.1e-23, 8.9e-16, 9.4e-8, 2.6e-3", "PBEsol": "2.0e-19, 4.6e-13, 8.1e-6, 8.4e-2", "RPBE": "3.3e-17, 2.7e-11, 1.5e-4, 8.1e-1", "fastest_over_slowest": "4.1e5, 3.0e4, 1.6e3, 3.1e2"}}, "routes_in_r²SCAN+rVV10": {"barrier for hopping, in the easiest direction": "On the corrected potential the route has 2 moves, of 3.1 and 3.1 Å, and advances by (3.2, 3.2) Å.", "barrier for hopping, in any other direction": "On the corrected potential the route has 2 moves, of 3.3 and 3.1 Å, and advances by (3.2, -3.2) Å.", "barrier for exchange with a surface atom": "On the corrected potential the W atom that is pushed out ends 3.4 Å from where the adatom was."}, "sites_and_saddles_in_r²SCAN+rVV10": {"lowest site": {"place": "0.2 Å from a fourfold hollow", "nearest_neighbours_A": "1 W at 2.65, 2 W at 2.69, 1 W at 2.70, 1 W at 2.82", "height_over_the_clean_slab's_outermost_atom_A": 1.35, "most_displaced_atom_of_the_slab": "W, by 0.21 Å", "adatom's_Bader_charge_e": 0.8, "adatom's_Hirshfeld_moment_muB": 0.0, "cell's_moment_muB": 0.88, "change_in_the_work_function_eV": -0.02, "atoms_around_the_adatom_A": "Al 0.00 0.00 0.00; W 1.60 -1.60 -1.38; W 1.76 1.51 -1.35; W -1.51 -1.76 -1.35; W -1.67 1.67 -1.32; W 0.06 -0.05 -2.82; W -3.08 -0.09 -2.85; W 0.09 3.08 -2.85"}, "saddle of the hop in the easiest direction": {"energy_over_the_lowest_site_eV": 1.421, "place": "a bridge", "nearest_neighbours_A": "2 W at 2.58", "height_over_the_clean_slab's_outermost_atom_A": 1.84, "most_displaced_atom_of_the_slab": "W, by 0.06 Å", "adatom's_Bader_charge_e": 0.63, "adatom's_Hirshfeld_moment_muB": 0.0, "cell's_moment_muB": 0.2, "change_in_the_work_function_eV": -0.05, "adatom's_rough_share_of_the_motion_along_the_path": 0.98, "atoms_around_the_adatom_A": "Al 0.00 0.00 0.00; W 0.21 -1.82 -1.82; W -0.21 1.82 -1.82; W -1.55 -0.03 -3.32; W 1.55 0.03 -3.32; W -2.93 1.41 -1.81; W 2.93 -1.41 -1.81; W -3.34 -1.42 -1.84; W 3.34 1.42 -1.84"}, "saddle of the hop in another direction": {"energy_over_the_lowest_site_eV": 1.751, "place": "a bridge", "nearest_neighbours_A": "2 W at 2.56", "height_over_the_clean_slab's_outermost_atom_A": 2.0, "most_displaced_atom_of_the_slab": "W, by 0.23 Å", "adatom's_Bader_charge_e": 0.69, "adatom's_Hirshfeld_moment_muB": 0.0, "cell's_moment_muB": 0.51, "change_in_the_work_function_eV": -0.05, "adatom's_rough_share_of_the_motion_along_the_path": 0.98, "atoms_around_the_adatom_A": "Al 0.00 0.00 0.00; W -1.62 -0.22 -1.97; W 1.62 0.22 -1.97; W -0.02 1.58 -3.44; W 0.02 -1.58 -3.44; W 1.79 2.94 -1.96; W -1.79 -2.94 -1.96"}, "saddle of the exchange": {"energy_over_the_lowest_site_eV": 2.075, "nearest_neighbours_A": "1 W at 2.65, 1 W at 2.72, 1 W at 2.76, 1 W at 2.81, 1 W at 2.86", "height_over_the_clean_slab's_outermost_atom_A": 1.3, "most_displaced_atom_of_the_slab": "W, by 2.09 Å, with its neighbours 1 W at 2.50, 1 W at 2.60, 1 W at 2.61, 1 W at 2.66 Å", "adatom's_Bader_charge_e": 0.8, "adatom's_Hirshfeld_moment_muB": 0.02, "cell's_moment_muB": 14.29, "change_in_the_work_function_eV": -0.04, "adatom's_rough_share_of_the_motion_along_the_path": 0.02, "atoms_around_the_adatom_A": "Al 0.00 0.00 0.00; W 1.86 -1.38 -1.28; W -1.52 1.86 -1.29; W 1.85 1.58 -1.29; W 0.22 0.16 -2.79; W 0.12 -2.85 -0.23; W -2.91 0.13 -2.79; W 0.20 -3.00 -2.83"}, "end of the exchange": {"nearest_neighbours_A": "1 W at 2.72, 1 W at 2.76, 1 W at 2.77, 2 W at 2.78, 2 W at 2.97, 1 W at 3.20", "height_over_the_clean_slab's_outermost_atom_A": 0.15, "most_displaced_atom_of_the_slab": "W, by 2.61 Å, with its neighbours 2 W at 2.52, 1 W at 2.54, 1 Al at 2.72, 1 W at 2.96 Å", "place": "in the place of the atom that it pushed out", "adatom's_Bader_charge_e": 1.22, "adatom's_Hirshfeld_moment_muB": 0.0, "cell's_moment_muB": 0.5, "change_in_the_work_function_eV": -0.29, "atoms_around_the_adatom_A": "Al 0.00 0.00 0.00; W 1.70 -1.70 1.29; W 1.55 -1.55 -1.67; W -1.58 1.58 -1.63; W -1.63 -1.57 -1.62; W 1.57 1.63 -1.62; W 0.03 -2.97 -0.13; W 2.97 -0.03 -0.13; W -0.03 0.03 -3.20; W -3.35 0.22 -0.16; W -0.22 3.35 -0.16"}}, "clean_surface": {"work_function_eV": {"r²SCAN+rVV10": 4.43, "PBEsol": 4.42, "RPBE": 4.17}, "top_layer's_d_band_centre_from_the_Fermi_level_eV": {"r²SCAN+rVV10": {"W": 0.11}}, "largest_Hirshfeld_moment_of_an_atom_muB": {"r²SCAN+rVV10": 0.47, "PBEsol": 0.0, "RPBE": 0.0}}, "free_atom": {"moment_muB": {"r²SCAN+rVV10": 1.0, "PBEsol": 1.0, "RPBE": 1.0}}, "notes_on_the_results": {"doubts": ["For the clean slab, the program warned in r²SCAN+rVV10 that a lower electronic state was seen but not reached.", "The clean slab is magnetic in r²SCAN+rVV10 (up to 0.47 μB on an atom), but not in PBEsol and RPBE. That magnetism may be an error of the functional, which its values then carry."]}, "run_times": ["r²SCAN+rVV10 relaxation of a bulk metal in the DFT code (1 atoms): 9 s on 8 vCPUs (AMD EPYC).", "r²SCAN+rVV10 relaxation of a clean slab (96 atoms): 1,709 s on 16 vCPUs (AMD EPYC).", "search for sites and paths on the learned potential PET-MAD-S v1.6.0 (97 atoms): 233 s on 8 vCPUs (AMD EPYC).", "r²SCAN+rVV10 single points that steer the search in the DFT code, 6 runs (97 atoms): 92 to 325 s each on 16 vCPUs (AMD EPYC, Intel Xeon, Intel Xeon Platinum 8488C).", "search for sites and paths on the learned potential PET-MAD-S v1.6.0, corrected to the DFT points so far, 6 runs (97 atoms): 182 to 351 s each on 8 vCPUs (AMD EPYC, Intel Xeon).", "r²SCAN+rVV10 points that settle a minimum, and its search for lower states, in the DFT code, 3 runs (97 atoms): 4,906 to 9,064 s each on 16 vCPUs (Intel Xeon, Intel Xeon 6975P-C).", "r²SCAN+rVV10 points that settle a saddle, and its search for lower states, in the DFT code, 4 runs (97 atoms): 7,286 to 9,881 s each on 16 vCPUs (AMD EPYC 9755, Intel Xeon, Intel Xeon 6975P-C).", "r²SCAN+rVV10 single point of a clean slab, with the search for lower states, in the DFT code (96 atoms): 4,902 s on 16 vCPUs (AMD EPYC).", "r²SCAN+rVV10 states of a free atom in the DFT code (1 atoms): 222 s on 8 vCPUs (AMD EPYC).", "r²SCAN+rVV10 single points for the adatom's vibrations in the DFT code, 3 runs (97 atoms): 2,032 to 2,698 s each on 16 vCPUs (AMD EPYC 9755, Intel Xeon 6975P-C).", "PBEsol relaxation of a bulk metal in the DFT code (1 atoms): 8 s on 8 vCPUs (AMD EPYC).", "PBEsol relaxation of a clean slab, 2 runs (96 atoms): 51 to 537 s each on 16 vCPUs (AMD EPYC).", "PBEsol single point of a clean slab, with the search for lower states, in the DFT code (96 atoms): 509 s on 16 vCPUs (AMD EPYC).", "PBEsol states of a free atom in the DFT code (1 atoms): 65 s on 8 vCPUs (AMD EPYC).", "PBEsol points that settle a minimum, and its search for lower states, in the DFT code (97 atoms): 2,256 s on 16 vCPUs (Intel Xeon).", "PBEsol points that settle a saddle, and its search for lower states, in the DFT code, 3 runs (97 atoms): 831 to 2,342 s each on 16 vCPUs (AMD EPYC, Intel Xeon).", "RPBE relaxation of a bulk metal in the DFT code (1 atoms): 7 s on 8 vCPUs (AMD EPYC).", "RPBE relaxation of a clean slab, 2 runs (96 atoms): 40 to 506 s each on 16 vCPUs (AMD EPYC).", "RPBE single point of a clean slab, with the search for lower states, in the DFT code (96 atoms): 444 s on 16 vCPUs (AMD EPYC).", "RPBE states of a free atom in the DFT code (1 atoms): 41 s on 8 vCPUs (AMD EPYC).", "RPBE points that settle a minimum, and its search for lower states, in the DFT code (97 atoms): 650 s on 16 vCPUs (AMD EPYC).", "RPBE points that settle a saddle, and its search for lower states, in the DFT code, 3 runs (97 atoms): 742 to 1,299 s each on 16 vCPUs (AMD EPYC, Intel Xeon)."]}